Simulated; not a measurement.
{"formula": "C11H16Cl4", "space_group": "P2_1", "property": "relaxed structure and formation energy", "method": {"name": "r²SCAN+rVV10", "program": "dft", "known_error": "On molecular and organic crystals with hydrogen in our tests, none with a Hubbard U, it put 14 formation energies 0.1 eV per atom below their measured enthalpies, and made volumes 5% too small, on average. Its competing phases and elements may have used any of our builds. Put on one zero, their energies agreed within 0.13 meV per atom in nine of ten, but about one magnetic run in fifty ended in another state."}, "notes": ["The hull is built from a list of measured and predicted phases of these elements, in the same method. Most of those were relaxed by a learned potential and then loosely by DFT, which in a few left the potential's cell as it was.", "The formation energy leaves out zero-point energy, which matters with so much hydrogen.", "The cohesive energy is relative to free atoms, and not to free molecules.", "An organic compound can lie far above the hull and still keep, since its bonds change only over high barriers.", "The groups are judged by their atoms' distances, and leave out bonds to metals.", "A label such as C1 counts that element's sites, in the structure's order.", "The formation energy is relative to graphite, H₂ molecules and Cl₂ molecules.", "Our list of phases has no other structure of this formula, so none was compared.", "In a crystal of molecules, the gap in r²SCAN+rVV10 was typically 35 to 45% narrower than by G₀W₀ in our tests."], "structure": {"cell": {"a": 6.524, "b": 9.999, "c": 9.733, "beta": 95.9}, "sites": [["C", "2a", 0.0317, 0.0002, 0.481], ["C", "2a", 0.0863, 0, 0.3347], ["C", "2a", 0.0774, 0.8708, 0.2557], ["C", "2a", 0.1536, 0.1117, 0.2792], ["C", "2a", 0.198, 0.5013, 0.501], ["C", "2a", 0.2001, 0.9922, 0.0533], ["C", "2a", 0.2241, 0.1216, 0.1385], ["C", "2a", 0.2292, 0.8695, 0.1468], ["C", "2a", 0.3067, 0.1173, 0.8458], ["C", "2a", 0.3008, 0.8678, 0.8426], ["C", "2a", 0.3343, 0.9914, 0.9325], ["H", "2a", 0.079, 0.3544, 0.7938], ["H", "2a", 0.0416, 0.989, 0.0021], ["H", "2a", 0.0955, 0.9118, 0.5365], ["H", "2a", 0.0957, 0.0889, 0.5355], ["H", "2a", 0.1443, 0.1251, 0.8056], ["H", "2a", 0.1389, 0.8639, 0.8003], ["H", "2a", 0.1098, 0.7871, 0.3273], ["H", "2a", 0.1646, 0.203, 0.3401], ["H", "2a", 0.1425, 0.2042, 0.0825], ["H", "2a", 0.2093, 0.7773, 0.0867], ["H", "2a", 0.3498, 0.2073, 0.9048], ["H", "2a", 0.3372, 0.7755, 0.8991], ["H", "2a", 0.3989, 0.112, 0.7586], ["H", "2a", 0.3957, 0.8733, 0.7568], ["H", "2a", 0.3867, 0.1518, 0.1504], ["H", "2a", 0.3866, 0.8695, 0.1976], ["Cl", "2a", 0.2306, 0.5024, 0.3193], ["Cl", "2a", 0.3204, 0.6458, 0.5778], ["Cl", "2a", 0.3277, 0.3566, 0.5739], ["Cl", "2a", 0.3887, 0.4885, -0.0048]], "relaxed_in": "r²SCAN+rVV10", "before_relaxation": {"source": "a measured one from the Crystallography Open Database", "space_group": "P2_1", "cell": {"a": 6.312, "b": 10.302, "c": 10.656, "beta": 91.25}, "sites": [["C", "2a", 0.0397, 0, 0.4642], ["C", "2a", 0.103, 0.0017, 0.3287], ["C", "2a", 0.1129, 0.8746, 0.2592], ["C", "2a", 0.1658, 0.1102, 0.2742], ["C", "2a", 0.1959, 0.5042, 0.513], ["C", "2a", 0.2064, 0.9959, 0.0658], ["C", "2a", 0.2416, 0.1193, 0.1416], ["C", "2a", 0.2565, 0.8782, 0.1483], ["C", "2a", 0.2681, 0.1177, 0.8614], ["C", "2a", 0.2697, 0.8759, 0.8606], ["C", "2a", 0.3195, 0.9949, 0.9387], ["H", "2a", 0.0288, 0.3512, 0.7698], ["H", "2a", 0.0542, 0.9919, 0.046], ["H", "2a", 0.0971, 0.9221, 0.5031], ["H", "2a", 0.1052, 0.0738, 0.5063], ["H", "2a", 0.1204, 0.1179, 0.8379], ["H", "2a", 0.1222, 0.8761, 0.8367], ["H", "2a", 0.1621, 0.8076, 0.3167], ["H", "2a", 0.163, 0.1861, 0.3213], ["H", "2a", 0.1683, 0.1903, 0.0996], ["H", "2a", 0.2382, 0.7994, 0.0994], ["H", "2a", 0.3001, 0.1933, 0.9109], ["H", "2a", 0.3014, 0.7993, 0.9088], ["H", "2a", 0.3518, 0.1184, 0.7872], ["H", "2a", 0.3539, 0.8767, 0.7866], ["H", "2a", 0.3917, 0.1395, 0.1436], ["H", "2a", 0.4029, 0.8823, 0.1776], ["Cl", "2a", 0.2388, 0.5079, 0.3477], ["Cl", "2a", 0.318, 0.6422, 0.5786], ["Cl", "2a", 0.3247, 0.3634, 0.5727], ["Cl", "2a", 0.3935, 0.4943, 0.0316]]}}, "values": {"formation_energy_eV_per_atom": -0.178, "energy_above_hull_meV_per_atom": 109, "cohesive_energy_eV_per_atom": 4.29, "band_gap_eV": 3.7, "gap_is_direct": false, "least_direct_gap_eV": 3.72, "density_g_per_cm3": 1.53, "volume_Å3_per_atom": 10.19, "magnetic_order": "none", "covalent_groups_of_non_metals_per_formula_unit": {"C11H16Cl4": 1}, "dimensions_of_bonding": 0, "is_polar": true, "nearest_neighbours_Å": {"C–H": 1.09, "C–C": 1.33, "C–Cl": 1.78}, "neighbours": {"C1, C3, C7 and C8": "2 H at 1.09 to 1.10 Å (105 to 108° apart) and 2 C at 1.49 to 1.54 Å (C–C–C 111 to 116°)", "C2": "3 C (1 at 1.33 and 2 at 1.50 Å)", "C4": "1 H at 1.09 Å and 2 C at 1.33 and 1.49 Å (C–C–C 125°)", "C5": "1 C at 1.53 Å and 3 Cl (1 at 1.78, 1 at 1.79 and 1 at 1.80 Å)", "C6": "1 H at 1.10 Å and 3 C (1 at 1.53 and 2 at 1.54 Å)", "C9 and C10": "3 H at 1.09 Å and 1 C at 1.52 Å", "C11": "3 C (2 at 1.52 and 1 at 1.54 Å) and 1 Cl at 1.87 Å", "H1, H2, H3, H4, H5, H6, H7, H8, H9, H10, H11, H12, H13, H14, H15 and H16": "1 C at 1.09 to 1.10 Å", "Cl1, Cl2, Cl3 and Cl4": "1 C at 1.78 to 1.87 Å"}, "lowest_mixture_of_other_formulas": [{"formula": "CH4", "space_group": "I-43m", "share_of_atoms": 0.484, "formation_energy_eV_per_atom": -0.258, "structure_is_from": "the Materials Project"}, {"formula": "HCl", "space_group": "Cmc2_1", "share_of_atoms": 0.258, "formation_energy_eV_per_atom": -0.632, "structure_is_from": "the Materials Project"}, {"formula": "C", "share_of_atoms": 0.258}], "energy_above_that_mixture_meV_per_atom": 109}, "measured": ["Measured at 294 K: a = 6.312 Å, b = 10.302 Å, c = 10.656 Å and β = 91.25° (Boualy et al., Acta Crystallographica E, 2011; COD 2229575). The relaxed volume is 8.8% smaller. In the measured cell, the relaxed fractional coordinates put the farthest atom 0.47 Å from its measured place. One C atom's nearest Cl in the measured crystal lies at 1.83 Å, and in the relaxed one those two lie 1.87 Å apart. Either the calculation or the measurement may be at fault, since published coordinates are often much less sure than the cell."], "notes_on_the_results": {"notes": ["DFT reaches this structure both by itself and after a learned potential has taken the relaxation's first steps. No distortion of lower symmetry was looked for, except any that an order of spins or orbitals brings, so the crystal may be unstable against one.", "Its volume ends 9% smaller and its cell's c ends 9% shorter than in the measured structure from which it began. The calculation leaves out thermal and zero-point expansion.", "The strongest bonds, judged by their lengths, form separate C₁₁H₁₆Cl₄ groups, and the shortest contact between those is H–H at 2.28 Å. Between atoms other than H it is C–Cl at 3.41 Å.", "No moments survive from a start with parallel spins.", "The band gap is indirect, from Γ to the zone-boundary point k = (0.5, 0, −0.5). The least direct gap lies at a point near k = (0.22, 0, 0.25). Here k is in the reciprocal axes of the conventional cell."]}, "run_times": {"relaxation_and_ground_state": ["The learned potential PET-MAD, first guess at the structure, which DFT may not use (62 atoms): 23 s on 4 vCPUs (Intel Xeon).", "r²SCAN+rVV10 single point, 2 runs (62 atoms, 16 k-points, spin-polarised): 21 to 23 s each on 16 vCPUs (AMD EPYC).", "r²SCAN+rVV10 relaxation, 6 runs (62 atoms): from 10 s (12 k-points, 2 steps) to 48 s (16 k-points, 14 steps) on 16 vCPUs (AMD EPYC), summing to 2.7 min.", "r²SCAN+rVV10 single point with band energies, 2 runs (62 atoms, 16 k-points): 23 s (bands at 32 k-points) and 33 s (bands at 69 k-points) on 16 vCPUs (AMD EPYC).", "Together these used 71 vCPU-minutes."]}}